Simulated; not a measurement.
{"formula": "CaMo2O7", "space_group": "P2_1", "property": "Seebeck coefficient against doping and temperature", "of": {"carriers": "electrons"}, "method": {"name": "Boltzmann equation at a constant relaxation time, on r²SCAN's bands with spin–orbit coupling", "program": "The DFT code and BoltzTraP2 26.3.1", "known_error": "In our only tests with gaps over 1 eV in r²SCAN, on three oxides and TiCoSb, whose gaps reach 2.2 eV, it fell short of all 14 measured coefficients, typically by a third."}, "notes": ["BoltzTraP2 interpolated the bands from 40 k-points that symmetry leaves distinct, and misses further points near the edges by about 1 meV.", "Each mass is that of one parabolic band with as many electrons and the same conductivity or Seebeck coefficient.", "The values without an axis are for grains of all orientations side by side. In so low a symmetry the axes are the conductivity's principal ones, which are found anew at each doping and temperature.", "While one sign of carrier conducts, the coefficient depends on how the relaxation time changes with energy, and not on its length. The second set of values has scattering in proportion to the density of states, which in doped crystals missed measurements by more, nearly always falling short, and sometimes had the wrong sign.", "Doping only moves the Fermi level in the static crystal's bands, which is crude at 10²¹ per cm³. Phonon drag and polarons are left out, and whether the crystal can be so doped or so heated isn't calculated.", "The remaining notes are on the crystal's structure and ground state.", "In a wide-gap oxide of Ti, V, Nb, Ta, Mo or W, the gap in r²SCAN is typically 0 to 15% below the measured edge of absorption, by our tests."], "caution": "Some of these results are doubtful; see the notes after them.", "structure": {"cell": {"a": 6.99, "b": 7.333, "c": 7.359, "beta": 100.93}, "sites": [["Ca", "2a", 0.1264, 0, 0.0391], ["Mo", "2a", 0.2429, 0.1082, 0.5648], ["Mo", "2a", 0.3541, 0.5095, 0.0878], ["O", "2a", 0.1019, 0.0457, 0.7267], ["O", "2a", 0.1699, 0.9959, 0.3533], ["O", "2a", 0.1865, 0.6843, 0.012], ["O", "2a", 0.2056, 0.3163, 0.0663], ["O", "2a", 0.2274, 0.3369, 0.5315], ["O", "2a", 0.4765, 0.9905, 0.0546], ["O", "2a", 0.4925, 0.548, 0.3247]], "relaxed_in": "r²SCAN", "starting_structure": "a calculated one from the Alexandria database"}, "values": {"net_doping_per_cm3": [1e+18, 1e+19, 1e+20, 1e+21], "seebeck_coefficient_microvolt_per_K": {"300 K": [-741, -542, -345, -153], "600 K": [-795, -597, -398, -199], "900 K": [-819, -620, -422, -221]}, "seebeck_coefficient_with_scattering_by_density_of_states_microvolt_per_K": {"300 K": [-681, -482, -286, -105], "600 K": [-767, -569, -371, -176], "900 K": [-804, -605, -407, -208]}, "seebeck_coefficient_by_axis_microvolt_per_K": {"best conducting": {"300 K": [-737, -539, -341, -148], "600 K": [-790, -591, -393, -192], "900 K": [-811, -612, -414, -212]}, "second": {"300 K": [-773, -574, -376, -182], "600 K": [-820, -622, -423, -224], "900 K": [-843, -645, -446, -247]}, "third": {"300 K": [-713, -515, -317, -123], "600 K": [-774, -575, -377, -177], "900 K": [-806, -607, -409, -209]}}, "conductivity_over_relaxation_time_1e18_per_ohm_m_s": {"300 K": [0.0019, 0.019, 0.19, 1.5], "600 K": [0.00099, 0.0099, 0.098, 0.88], "900 K": [0.00066, 0.0066, 0.065, 0.6]}, "conductivity_over_relaxation_time_by_axis_1e18_per_ohm_m_s": {"best conducting": {"300 K": [0.0039, 0.039, 0.38, 3.1], "600 K": [0.0019, 0.019, 0.19, 1.7], "900 K": [0.0012, 0.012, 0.12, 1.1]}, "second": {"300 K": [0.0011, 0.011, 0.11, 0.99], "600 K": [0.00071, 0.0071, 0.071, 0.66], "900 K": [0.00053, 0.0053, 0.053, 0.5]}, "third": {"300 K": [0.00079, 0.0079, 0.076, 0.55], "600 K": [0.00033, 0.0033, 0.033, 0.28], "900 K": [0.0002, 0.002, 0.02, 0.18]}}, "fermi_level_above_the_conduction_band_bottom_eV": {"300 K": [-0.17, -0.11, -0.05, 0.01], "600 K": [-0.4, -0.29, -0.17, -0.04], "900 K": [-0.65, -0.47, -0.29, -0.1]}, "conductivity_mass_in_electron_masses": {"300 K": [15, 15, 15, 18], "600 K": [28, 28, 29, 32], "900 K": [43, 43, 43, 47]}, "seebeck_mass_in_electron_masses": {"300 K": [6.8, 6.8, 6.7, 6.3], "600 K": [5.2, 5.2, 5.1, 4.7], "900 K": [4.1, 4.1, 4.1, 3.8]}, "highest_power_factor_over_relaxation_time_1e10_W_per_m_K2_s": {"300 K": 3.8, "600 K": 3.5, "900 K": 3.0}, "doping_at_that_power_factor_per_cm3": {"300 K": 7e+20, "600 K": 1e+21, "900 K": 1e+21}, "seebeck_coefficient_at_that_power_factor_microvolt_per_K": {"300 K": -187, "600 K": -199, "900 K": -221}, "gap_of_these_bands_eV": 3.98}, "ground_state": {"method": "r²SCAN", "program": "dft", "energy_above_hull_meV_per_atom": 98, "magnetic_order": "none"}, "notes_on_the_results": {"notes": ["The electrons are so heavy that they may hop rather than move in bands, which the calculation assumes.", "The bands have a gap of 3.98 eV, against a gap of 4.00 eV without spin–orbit coupling.", "Within 0.3 eV of their bottom, the conduction bands have minima at the zone-boundary point k = (0, 0, 0.5) (one valley, in one spin–orbit branch), at the zone-boundary point k = (0, 0, 0.5) (one valley, in one spin–orbit branch, 0.02 eV higher), at the zone-boundary point k = (0, 0.5, 0.5) (one valley, 0.06 eV higher), at a point near k = (0.2, 0, −0.45) (2 valleys, in one spin–orbit branch, 0.17 eV higher) and further off at other points. Here k is in the reciprocal axes of the conventional cell. Valleys with a barrier of under 15 meV between them count as one. Where the coupling parts the spins, a valley that is named for a point may lie beside it.", "The highest power factor is sought among the dopings of 10¹⁷ to 10²¹ per cm³ that give the coefficient the carriers' own sign, and leave the Fermi level within 0.5 eV of the gap. At 600 and 900 K it is still rising at one of those limits."]}, "run_times": {"this_property": ["r²SCAN+SOC single point with band energies, 2 runs (20 atoms, 24 k-points, bands at 40 k-points): 43 to 51 s each on 16 vCPUs (AMD EPYC).", "BoltzTraP2, band interpolation and Boltzmann transport (20 atoms, 44 bands, 40 irreducible k-points): 8 s on 4 vCPUs (AMD EPYC).", "BoltzTraP2, band interpolation and search for valleys (20 atoms, 44 bands, 40 irreducible k-points): 3 s on 4 vCPUs (AMD EPYC).", "Together these used 26 vCPU-minutes."]}}